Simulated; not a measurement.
{"formula": "SiO2", "space_group": "C2/c", "property": "spin–orbit splittings at the band edges", "method": {"name": "r²SCAN with spin–orbit coupling", "program": "dft", "known_error": "In our tests on 11 semiconductors with no atom heavier than tellurium, r²SCAN's split-off energies were typically 5% under the measured ones (in Carrier and Wei, arXiv:cond-mat/0403409), while its gaps are usually too narrow, and its spin splittings have had only one test against measurement (Sakano et al., arXiv:1205.3005)."}, "notes": ["The bands, and so the gap, were made self-consistent with spin–orbit coupling, with no atom moved.", "The crystal has an inversion, which with time reversal keeps every level twofold, so no band's spins are split.", "Coordinates of k are in the reciprocal axes of the conventional cell.", "The remaining notes are on the crystal's structure and ground state.", "A crystal with this formula and space group has been made, but this one began from another, predicted structure, and needn't have the same arrangement of atoms.", "The gap in r²SCAN is typically 20 to 30% too narrow, by our tests."], "caution": "The crystal's structure or ground state is in some doubt; see the notes after the results.", "structure": {"cell": {"a": 10.795, "b": 8.566, "c": 5.103, "beta": 114.13}, "sites": [["Si", "8f", 0.1575, 0.1003, 0.8659], ["O", "4c", 0.25, 0.25, 0], ["O", "4e", 0, 0.8488, 0.25], ["O", "8f", 0.1902, 0.0355, 0.6043]], "relaxed_in": "r²SCAN", "starting_structure": "a calculated one from the Alexandria database"}, "values": {"r²SCAN_gap_without_the_coupling_eV": 6.43, "r²SCAN_gap_with_the_coupling_eV": 6.43, "valence_top_at": "zone-boundary point k = (0.5, 0.5, −0.5)", "conduction_bottom_at": "Γ", "valence_spin_splitting_meV": 0, "valence_spin_splitting_coefficient_α_eV_Å": 0, "conduction_spin_splitting_meV": 0, "conduction_spin_splitting_coefficient_α_eV_Å": 0}, "measured": ["Measured on SiO2 (quartz, P3121): band gap 9.0 eV (approximate).", "Measured on SiO2 (phase not stated): band gap 9.0 eV (300 K).", "Measured on SiO2 (phase not stated): band gap 9.0 eV (indirect)."], "ground_state": {"method": "r²SCAN", "program": "dft", "energy_above_hull_meV_per_atom": 19, "magnetic_order": "none"}, "notes_on_the_results": {"notes": ["Without the coupling, neither edge is a threefold level that lies clear of the other bands, so no split-off energy is given.", "The remaining notes are on the crystal's structure and ground state.", "The crystal lies 19 meV per atom above another structure of this formula, a measured one (COD 9005017) in space group P3_221."]}, "run_times": {"this_property": ["r²SCAN+SOC single point with band energies (12 atoms, 45 k-points, with a search for the band edges over many further k-points): 5 s on 16 vCPUs (AMD EPYC)."]}}